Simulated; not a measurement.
{"formula": "Nb2VAlB8", "space_group": "P6/mmm", "property": "optical response and colour of a metal", "method": {"name": "r²SCAN", "program": "dft", "known_error": "In our tests on 21 metals, its reflectance near 633 nm missed the measured one by 4 percentage points in the median, but by 19 to 28 in copper, TiN and AuAl₂, and in an earlier test by 38 in VN."}, "notes": ["The spectrum is that of independent particles, without local fields or spin–orbit coupling. The free electrons' damping isn't calculated, but taken as 0.1 eV. The transitions between bands are smeared by 0.1 eV, and their lifetimes, which would smooth peaks and dips, are left out.", "A reflectance is a flat surface's at normal incidence, and the colour is that of its mirror reflection in daylight. They and ε are means over polarisations. The film is free-standing and has that mean ε, and the sunlight is AM1.5G. The sphere is far smaller than the wavelength, and a value for a range is a mean over photon energy. The dip is the lowest clear local minimum from 390 to 750 nm, and its place is only rough.", "The lowest plasmon is taken as the first energy at which ε₁ rises through zero with an ε₂ under 2, or under 5 if that zero is sharp. The strongest peak of energy loss can lie far higher. Over 8 eV ε₁ often grazes zero, so the plasmon can be many eV wide, and another zero could have counted. Its energy hasn't been tested against measurement."], "values": {"unscreened_plasma_energy_of_free_electrons_eV": 5.36, "least_unscreened_plasma_energy_over_polarisations_eV": 4.8, "polarisation_of_plasmon_and_onset": "across c", "lowest_plasmon_eV": 23.95, "interband_onset_eV": null, "reflectance_percent": {"450 nm": 48, "550 nm": 53, "633 nm": 52, "650 nm": 53}, "permittivity_at_633_nm": {"ε1": 0.62, "ε2": 20}, "dip_in_reflectance": {"wavelength_nm": 460, "reflectance_percent": 47}, "interband_ε2": {"0.5 eV": 63, "0.75 eV": 37, "1 eV": 24, "1.25 eV": 26, "1.5 eV": 25, "2 eV": 20, "3 eV": 18, "5 eV": 9.1}, "colour_CIELAB": {"L*": 77, "a*": -1, "b*": 4, "C*": 4}, "sunlight_absorbed_by_an_opaque_piece_percent": 40, "daylight_through_a_10_nm_film_percent": 23, "width_of_hyperbolic_range_eV": 0.0, "absorption_of_a_small_sphere_in_water_um2_per_um3": {"400 to 700 nm": 14, "700 to 1350 nm": 5.5}, "mean_interband_ε2_from_800_to_2500_nm": 32}, "structure": {"cell": {"a": 3.025, "c": 13.169}, "sites": [["Nb", "2e", 0, 0, 0.2397], ["V", "1a", 0, 0, 0], ["Al", "1b", 0, 0, 0.5], ["B", "4h", "1/3", "2/3", 0.1139], ["B", "4h", "1/3", "2/3", 0.3773]], "relaxed_in": "r²SCAN", "starting_structure": "a calculated one, made by putting other elements into a structure from the Materials Project or the Crystallography Open Database and relaxing it with the learned potential PET-OMat"}, "ground_state": {"method": "r²SCAN", "program": "dft", "energy_above_hull_meV_per_atom": 33, "magnetic_order": "none"}, "notes_on_the_results": {"notes": ["The free electrons' plasma energy is 5.36 eV (5.6 across c and 4.8 along c). The plasmon is given for light polarised across c, where the crystal conducts best. That polarisation's ε₁ first rises through zero at 1.94 eV, but with an ε₂ of 15 that is too damped to count as a plasmon. The lowest zero that is sharp, or has little loss, is the plasmon at 23.95 eV.", "For light polarised across c, the ε₂ of the transitions between bands is already over 1 at 0.3 eV, the lowest energy that is looked at, so no onset is given. A clear window, in which it stays under 1 just above the plasmon, is looked for only where the plasmon lies under 5 eV.", "At 633 nm, by axis, ε is 0.45 + 15i across c and 0.95 + 29i along c. Depending on the polarisation, it reflects 49% across c and 59% along c, a contrast of 10 points.", "The absorption of a small sphere of it in water has no strong, clear peak between 0.5 and 5 eV, but rises to 40 μm² per μm³ by 5 eV. The sphere's plasmon needs ε₁ near −3.5 and a small ε₂.", "From 2.11 eV to 3.19 eV, ε₁ is negative for one polarisation and positive for another, and that is the widest of several such stretches. But to count as hyperbolic it has to be larger in size than ε₂ in both, and no such range is 0.05 eV wide. Within that stretch it comes nearest at 2.94 eV, where ε is 5.1 + 16i across c and −6.0 + 20i along c."]}, "run_times": {"this_property": ["r²SCAN single point with independent-particle optics (12 atoms, 784 k-points, 89 bands, k·p interpolation between the k-points): 49 s on 4 vCPUs (AMD EPYC)."]}}